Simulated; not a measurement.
{"formula": "RbTlAgBr6", "space_group": "C2", "property": "refractive index and optical absorption", "method": {"name": "r²SCAN+rVV10 by independent particles, moved to HSE06's gap, without excitons, local fields, phonons or spin–orbit coupling", "program": "dft", "known_error": "We have no test on magnets, and in our tests on 54 other crystals with direct gaps over 1.2 eV, it missed the refractive index measured below the gap by 3% on average."}, "notes": ["The onsets share the error of HSE06's gap. We have no test on such magnets, and in our tests on 44 magnetic insulators of 3d metals HSE06 missed the measured gap by 0.7 eV on average.", "The remaining notes are on the crystal's structure and ground state.", "Without a U, the gap in r²SCAN+rVV10 of a compound with moments on an open d shell can be several times too narrow.", "r²SCAN+rVV10 can choose the wrong magnetic order, or give one to a crystal that really has none."], "caution": "Some of these results are doubtful; see the notes after them.", "structure": {"cell": {"a": 7.6, "b": 11.614, "c": 7.209, "beta": 96.71}, "sites": [["Rb", "2a", 0, 0, 0], ["Tl", "2b", 0, 0.34, 0.5], ["Ag", "2b", 0, 0.69, 0.5], ["Br", "4c", 0.1142, 0.5276, 0.7308], ["Br", "4c", 0.1876, 0.2071, 0.7495], ["Br", "4c", 0.195, 0.8421, 0.6948]], "relaxed_in": "r²SCAN+rVV10", "starting_structure": "a calculated one from the Alexandria database"}, "values": {"refractive_index_at_long_wavelengths": 2.11, "electronic_permittivity": 4.49, "refractive_index_at_589_nm": 2.54, "refractive_index_at_589_nm_by_polarisation": {"at 37° from a": 1.92, "along b": 2.74, "at 44° from c": 2.95}, "birefringence_at_long_wavelengths": 0.349, "birefringence_at_589_nm": 1.03, "abbe_number": null, "onset_of_direct_absorption_at_1_per_μm_eV": 1.3, "onset_above_band_gap_eV": 0.14, "onset_of_direct_absorption_at_10_per_μm_eV": 1.31, "direct_absorption_at_589_nm_per_μm": 13, "efficiency_of_an_ideal_solar_cell_0.5_μm_thick_by_direct_absorption_percent": 21.0}, "ground_state": {"method": "r²SCAN+rVV10", "program": "dft", "energy_above_hull_meV_per_atom": 59, "magnetic_order": "antiferromagnetic"}, "notes_on_the_results": {"notes": ["Every transition is moved up by 0.74 eV, which makes the least direct gap 1.30 eV, as in HSE06. The band gap in HSE06 is 1.16 eV, and without phonons nothing is absorbed between the two.", "The transition across r²SCAN+rVV10's least direct gap is weak: its Kane energy 2|p|²/m is 0.02 eV, as a mean over polarisations. The first transition at that point whose mean Kane energy is 1 eV or more lies 3.03 eV higher. But absorption is strong just above that gap, so the transition across the least direct gap doesn't describe the edge.", "Up to 8 eV, the mean ε₂, smoothed by 0.1 eV, has peaks of 1.1 at 1.3 eV, 2.3 at 2.2 eV, 3.3 at 3.3 eV and 3.0 at 4.9 eV.", "Light of 589 nm lies above the direct gap, so the index there is the real part of a complex one, which we haven't tested and which can change fast with the wavelength. The mean index doesn't rise from 656 nm to 486, where it is 2.23 and 2.00, so it has no Abbe number.", "The mean indices, the absorption, its onsets and the efficiency are from n and k averaged over the three principal polarisations, whose permittivities are the eigenvalues of the complex tensor. The electronic permittivity is the mean of those eigenvalues in the static limit, and so needn't be the mean index squared. At 589 nm the three polarisations have indices of 1.92, 2.74 and 2.95, and coefficients 4πk/λ of 0.84, 13 and 25 per μm. Where the polarisations differ much, a real film or powder can be far from their mean, depending on its grains' size and orientation.", "Sunlight (AM1.5G) offers 42.2 mA/cm² above the band gap of 1.16 eV, of which a film 500 nm thick on a mirror, with no reflection at its front, absorbs 26.8 by direct transitions. With only the radiative loss of a perfect absorber with that gap, a film's efficiency would be 21.0%. That is as uncertain as the absorption near the edge.", "The shift exceeds the gap that it corrects, so the strength of the absorption near the edge is uncertain. Where that absorption is strong, the index is uncertain too, even at long wavelengths. In a magnet one shift for all transitions is crude, and those within an ion's own shell, which colour many such crystals, are missing. If p, d or f levels of Tl form a band edge, spin–orbit coupling mixes them, which can brighten a weak or forbidden transition, though not one that parity forbids."]}, "run_times": {"this_property": ["HSE06 single point with band energies (18 atoms, 12 k-points, bands at 8 k-points, spin-polarised): 98 s on 32 vCPUs (Intel Xeon).", "r²SCAN+rVV10 single point with independent-particle optics (18 atoms, 64 k-points, 191 bands, k·p interpolation between the k-points, spin-polarised): 79 s on 16 vCPUs (AMD EPYC).", "r²SCAN+rVV10 single point with independent-particle optics (18 atoms, 64 k-points, 1 k-point for the optics, 31 empty bands, spin-polarised): 2.9 min on 16 vCPUs (Intel Xeon).", "Together these used 2.0 vCPU-hours."]}}